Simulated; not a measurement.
{"formula": "CuIrF6", "space_group": "P-1", "property": "lattice thermal conductivity", "of": {"temperature_K": 600}, "method": {"name": "the phonons' Boltzmann equation with three-phonon, four-phonon and isotope scattering but none by spins, and wave-like tunnelling between branches, on forces from r²SCAN", "program": "The DFT code, phono3py 4.13 and FourPhonon 1.3, with our own scripts for the force constants", "known_error": "In our test of r²SCAN near 300 K on 7 crystals with such strongly damped phonons, it was typically a factor of 1.4 from the measured value, and mostly too low. None of those was a metal or a magnet, or held hydrogen."}, "notes": ["The crystal is taken as perfectly ordered, and any mixing of its elements on one kind of site, as in a solid solution, would usually lower the conductivity, and greatly if their masses differ widely.", "The conductivity is a mean over directions, for the perfect lattice as it is at 0 K, whether or not that survives to this temperature.", "The force constants were fitted to the forces in 46 randomly displaced supercells, without the long-range forces of Born charges, for which the crystal's gap in r²SCAN is too narrow.", "The forces are those of the ferromagnetic state that was calculated, at 0 K. Heat that the spins carry is left out, and so is their scattering of phonons. That scattering would lower the lattice's part, above all where the spins are disordered. In our test at 300 K, MnF₂, MnO and MnTe, and NiO and Fe₂O₃ with a U, came out at 0.7 to 1.4 times their measured conductivities, but Cr₂O₃ at 3.4 times.", "The strongest bonds set the cubic forces' share, which says little of a loosely held atom.", "The carriers' medians are weighted by the heat that each mode carries, and that of the free path needn't be the product of the other two. These medians follow whichever modes still carry the heat, so more scattering can raise them.", "The carriers' speed along a direction is only its part that way, and the figures that name no direction are of the mean.", "Branches are counted from the lowest at each wavevector.", "The phonons' mesh has 1,331 wavevectors, and a listed mode's share of the heat is that of all its equivalent wavevectors together. The modes nearest Γ also stand for the longer waves that the mesh misses, so their shares, and those of the lowest frequencies, depend on the mesh. The four-phonon rates are sampled at random, so the lifetime and share of a mode that is scattered mostly that way can be far off.", "Tunnelling between branches is in the conductivity, and is left out of the shares of the heat and of the medians.", "An element's sites are numbered in the order in which the structure lists them.", "The heat capacity and the diffusivity too are the vibrations' alone.", "Wavevectors q are in the reciprocal axes of the conventional cell.", "The values leave out spin–orbit coupling.", "The remaining notes are on the crystal's structure and ground state.", "The magnetic orders were compared without spin–orbit coupling, which is strong on Ir, and can change which is lowest.", "r²SCAN can choose the wrong magnetic order, or give one to a crystal that really has none."], "caution": "Some of these results are doubtful; see the notes after them.", "structure": {"cell": {"a": 4.848, "b": 4.959, "c": 5.358, "alpha": 62.77, "beta": 88.93, "gamma": 61.37}, "sites": [["Cu", "1a", 0, 0, 0], ["Ir", "1f", 0.5, 0, 0.5], ["F", "2i", 0.1099, 0.1411, 0.2586], ["F", "2i", 0.2461, 0.1533, 0.7529], ["F", "2i", 0.4194, 0.4725, 0.2614]], "relaxed_in": "r²SCAN", "starting_structure": "a calculated one, made by putting other elements into a structure from the Materials Project or the Crystallography Open Database and relaxing it with the learned potential PET-OMat"}, "values": {"conductivity_W_per_m_K": 2.6, "conductivity_by_axis_W_per_m_K": {"a": 2.9, "b": 1.6, "c": 3.5}, "principal_conductivities_W_per_m_K": [1.3, 2.2, 4.2], "isotopically_pure_conductivity_W_per_m_K": 2.6, "conductivity_in_100_nm_grains_W_per_m_K": 2.3, "conductivity_by_axis_within_one_100_nm_grain_W_per_m_K": {"a": 2.5, "b": 1.5, "c": 3.1}, "frequency_below_which_heat_is_carried_in_100_nm_grains_cm-1": {"50%": 63, "90%": 202}, "percent_of_heat_by_the_lowest_three_branches_in_100_nm_grains": 79, "lattice_thermal_diffusivity_mm2_per_s": 0.8, "isochoric_heat_capacity_MJ_per_m3_K": 3.23, "heat_carriers": {"median_free_path_nm": 8.6, "median_speed_km_per_s": 2.5, "median_lifetime_ps": 3.3, "percent_of_heat_capacity_that_carries_half_the_heat": 1.7}, "heat_carriers_along_the_best_direction": {"median_speed_km_per_s": 2.7, "median_lifetime_ps": 3.6, "percent_of_heat_capacity_that_carries_half_the_heat": 0.77}, "heat_carriers_along_the_worst_direction": {"median_speed_km_per_s": 1.2, "median_lifetime_ps": 2.9, "percent_of_heat_capacity_that_carries_half_the_heat": 1.2}, "frequency_below_which_heat_is_carried_cm-1": {"50%": 59, "90%": 186}, "percent_of_heat_by_frequency_cm-1": {"0 to 50": 42, "50 to 100": 38, "100 to 150": 7, "150 to 200": 4, "200 to 250": 2, "250 to 300": 2, "300 to 350": 3, "over 350": 2}, "percent_of_heat_by_branch": {"1": 20, "2": 30, "3": 32, "4": 2, "5": 1, "6": 1, "7 to 24": 13}, "modes_that_carry_the_most_heat": [{"branch": 3, "at": "q = (0, 0, 1/11)", "equivalent_wavevectors": 2, "frequency_cm-1": 26, "speed_km_per_s": 4.2, "lifetime_ps": 24, "percent_of_heat": 2.1}, {"branch": 3, "at": "q = (0, 1/11, 1/11)", "equivalent_wavevectors": 2, "frequency_cm-1": 22, "speed_km_per_s": 4.3, "lifetime_ps": 19, "percent_of_heat": 1.9}, {"branch": 3, "at": "q = (1/11, 1/11, 0)", "equivalent_wavevectors": 2, "frequency_cm-1": 24, "speed_km_per_s": 3.9, "lifetime_ps": 22, "percent_of_heat": 1.8}, {"branch": 3, "at": "q = (1/11, 0, 0)", "equivalent_wavevectors": 2, "frequency_cm-1": 23, "speed_km_per_s": 3.4, "lifetime_ps": 20, "percent_of_heat": 1.3}, {"branch": 3, "at": "q = (1/11, 0, −1/11)", "equivalent_wavevectors": 2, "frequency_cm-1": 41, "speed_km_per_s": 4.9, "lifetime_ps": 8.1, "percent_of_heat": 1.0}, {"branch": 2, "at": "q = (1/11, 2/11, 2/11)", "equivalent_wavevectors": 2, "frequency_cm-1": 29, "speed_km_per_s": 3.8, "lifetime_ps": 14, "percent_of_heat": 0.8}, {"branch": 2, "at": "q = (1/11, 0, −1/11)", "equivalent_wavevectors": 2, "frequency_cm-1": 15, "speed_km_per_s": 1.8, "lifetime_ps": 44, "percent_of_heat": 0.7}, {"branch": 3, "at": "q = (1/11, 1/11, −1/11)", "equivalent_wavevectors": 2, "frequency_cm-1": 45, "speed_km_per_s": 4.6, "lifetime_ps": 7.7, "percent_of_heat": 0.7}], "heat_capacity_weighted_anharmonic_linewidth_percent_of_frequency": 7.1, "cubic_forces_at_classical_thermal_displacements_percent_of_harmonic": 26, "four_phonon_percent_of_heat_carrying_phonons_scattering": 17, "tunnelling_percent_of_conductivity": 14}, "ground_state": {"method": "r²SCAN", "program": "dft", "energy_above_hull_meV_per_atom": 0, "magnetic_order": "ferromagnetic"}, "notes_on_the_results": {"notes": ["The direction of the lowest principal value lies 6° from the normal to a and c.", "The conductivity would be 19% higher without four-phonon scattering, and 2% lower in the relaxation-time approximation.", "Our own correction for the longest sound waves, which phono3py's mesh samples poorly, gives 7% of the conductivity.", "The grains' walls are taken to scatter every phonon. The conductivity in grains includes 0.38 W/(m K) of tunnelling, which was calculated again with the walls' scattering added to the modes' widths. The values by axis within one grain include tunnelling.", "Tunnelling isn't calculated again for the mean values without four-phonon scattering and with one isotope of each element, but is held at 0.37 W/(m K).", "By the fitted force constants, the lowest optical mode at Γ is 134 cm⁻¹, with 100% of its kinetic energy on F (51% on F2 and 27% on F3); and the lowest mode of the waves that double the cell, at q = (0, 0, 1/2), is 53 cm⁻¹, moving the atoms mostly along b, with 65% of its kinetic energy on Ir and 35% on F (15% on F3 and 12% on F1). A mode can be low because its atoms are heavy, so these shares needn't show which atom is held most loosely.", "At 600 K its phonons are strongly damped. Heat then also shifts their frequencies, which is left out, and can change the value by a third or more.", "A separate calculation of its harmonic spectrum, by frozen waves, found no imaginary mode at its own wavevectors.", "The remaining notes are on the crystal's structure and ground state.", "The crystal's relaxation began in space group R-3 with 8 atoms in the primitive cell, and didn't keep that symmetry.", "Without a U, the gap in r²SCAN of a compound with moments on an open d shell can be several times too narrow."]}, "run_times": {"this_property": ["Drawing of randomly displaced supercells: 2 s on 4 vCPUs (AMD EPYC).", "r²SCAN single point, 50 runs (spin-polarised): from 2.5 min (96 atoms, 20 k-points) to 28 min (160 atoms, 3×3×3 k-mesh) on 16 vCPUs (AMD EPYC), summing to 6.6 h.", "phono3py and FourPhonon, phonon Boltzmann transport with three-phonon scattering and randomly sampled four-phonon processes, after a fit of force constants to given forces (8 atoms, 1,331 three-phonon q-points): 10 min on 16 vCPUs (AMD EPYC).", "Together these used 108 vCPU-hours."]}}